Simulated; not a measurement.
{"formula": "NaLaI4", "space_group": "P2/m", "property": "band gap", "method": {"name": "HSE06, without phonons or spin–orbit coupling, but for the values that name the coupling", "program": "dft", "known_error": "In our tests on 150 semiconductors to which it gave 1 to 4 eV, HSE06 missed the measured gap by 0.3 eV on average, and was up to about 1 eV too narrow in ionic ones."}, "notes": ["The change that spin–orbit coupling makes to the gap is from HSE06 made self-consistent with it.", "In our tests on 16 gaps under 4 eV, HSE06 with the coupling was 0.2 eV narrower than measured on average, and it can be 1 eV narrower in an ionic crystal."], "structure": {"cell": {"a": 6.967, "b": 4.631, "c": 7.802, "beta": 91.31}, "sites": [["Na", "1a", 0, 0, 0], ["La", "1f", 0, 0.5, 0.5], ["I", "2m", 0.2633, 0, 0.6658], ["I", "2n", 0.2514, 0.5, 0.1735]], "relaxed_in": "r²SCAN+rVV10", "starting_structure": "a calculated one from the Alexandria database"}, "values": {"band_gap_eV": 3.33, "gap_type": "direct", "valence_top_at": "Γ", "conduction_bottom_at": "Γ", "least_direct_gap_eV": 3.33, "band_gap_with_spin_orbit_eV": 3.04, "least_direct_gap_with_spin_orbit_eV": 3.04}, "ground_state": {"method": "r²SCAN+rVV10", "program": "dft", "energy_above_hull_meV_per_atom": 57, "band_gap_eV": 2.86, "band_gap_with_spin_orbit_eV": 2.61, "magnetic_order": "none"}, "run_times": {"this_property": ["HSE06 single point with band energies (6 atoms, 48 k-points, bands at 5 k-points): 20 s on 16 vCPUs (Intel Xeon).", "HSE06 single point (6 atoms, 18 k-points): 10 s on 16 vCPUs (Intel Xeon).", "HSE06+SOC single point (6 atoms, 18 k-points): 40 s on 16 vCPUs (Intel Xeon).", "Together these used 19 vCPU-minutes."]}}